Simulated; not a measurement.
{"formula": "C7H17CoF3N5O6S", "space_group": "P2_1", "property": "relaxed structure and formation energy", "method": {"name": "r²SCAN+rVV10", "program": "dft", "known_error": "On molecular and organic crystals with hydrogen in our tests, none with a Hubbard U, it put 14 formation energies 0.1 eV per atom below their measured enthalpies, and made volumes 5% too small, on average. Its competing phases and elements may have used any of our builds. Put on one zero, their energies agreed within 0.13 meV per atom in nine of ten, but about one magnetic run in fifty ended in another state."}, "notes": ["The hull is built from a list of measured and predicted phases of these elements, in the same method. Most of those were relaxed by a learned potential and then loosely by DFT, which in a few left the potential's cell as it was.", "In our tests the cohesive energies of 22 transition metals missed by 0.4 eV per atom on average, and a compound carries its elements' errors in proportion.", "The formation energy leaves out zero-point energy, which matters with so much hydrogen, and in our tests those of compounds rich in N–H bonds lay 0.06 to 0.19 eV per atom below their measured enthalpies.", "The cohesive energy is relative to free atoms, and not to free molecules.", "An organic compound can lie far above the hull and still keep, since its bonds change only over high barriers.", "The groups are judged by their atoms' distances, and leave out bonds to metals.", "A label such as C1 counts that element's sites, in the structure's order.", "Our list of phases has no other structure of this formula, so none was compared.", "In a crystal of molecules, the gap in r²SCAN+rVV10 was typically 35 to 45% narrower than by G₀W₀ in our tests."], "structure": {"cell": {"a": 6.544, "b": 11.623, "c": 9.093, "beta": 96.69}, "sites": [["Co", "2a", 0.1751, 0.0003, 0.036], ["C", "2a", 0.0332, 0.1583, 0.23], ["C", "2a", 0.0884, 0.5157, 0.2312], ["C", "2a", 0.0844, 0.0534, 0.3246], ["C", "2a", 0.0891, 0.0947, 0.7495], ["C", "2a", 0.3564, 0.7927, 0.0235], ["C", "2a", 0.4516, 0.3152, 0.531], ["C", "2a", 0.4737, 0.3732, 0.9087], ["O", "2a", 0.1825, 0.8411, 0.983], ["O", "2a", 0.2139, 0.8467, 0.5864], ["O", "2a", 0.2924, 0.3373, 0.8807], ["O", "2a", 0.3888, 0.6883, 0.0143], ["O", "2a", 0.4173, 0.6721, 0.656], ["O", "2a", 0.4621, 0.3599, 0.25], ["N", "2a", 0.0773, 0.9535, 0.2228], ["N", "2a", 0.1036, 0.5084, 0.0698], ["N", "2a", 0.1677, 0.1562, 0.1097], ["N", "2a", 0.2665, 0.0536, 0.8515], ["N", "2a", 0.4521, 0.9755, 0.1149], ["H", "2a", 0.0245, 0.5427, 0.5941], ["H", "2a", 0.0696, 0.4208, 0.7995], ["H", "2a", 0.0566, 0.1831, 0.7801], ["H", "2a", 0.0564, 0.4299, 0.2709], ["H", "2a", 0.052, 0.2376, 0.2936], ["H", "2a", 0.1258, 0.6552, 0.8207], ["H", "2a", 0.1198, 0.2168, 0.0319], ["H", "2a", 0.1249, 0.095, 0.6354], ["H", "2a", 0.1658, 0.8889, 0.2712], ["H", "2a", 0.1895, 0.5765, 0.0391], ["H", "2a", 0.1821, 0.4359, 0.0468], ["H", "2a", 0.2326, 0.5458, 0.2915], ["H", "2a", 0.24, 0.0594, 0.382], ["H", "2a", 0.3135, 0.1804, 0.1503], ["H", "2a", 0.3381, 0.9866, 0.8056], ["H", "2a", 0.3739, 0.1172, 0.8757], ["H", "2a", 0.4495, 0.5352, 0.835], ["S", "2a", 0.413, 0.7959, 0.6341], ["F", "2a", 0.2615, 0.2716, 0.5138], ["F", "2a", 0.4416, 0.761, 0.3532], ["F", "2a", 0.438, 0.4266, 0.5645]], "relaxed_in": "r²SCAN+rVV10", "before_relaxation": {"source": "a measured one from the Crystallography Open Database", "space_group": "P2_1", "cell": {"a": 6.64, "b": 11.666, "c": 9.285, "beta": 96.52}, "sites": [["Co", "2a", 0.1744, 0, 0.0376], ["C", "2a", 0.0338, 0.1579, 0.2299], ["C", "2a", 0.0835, 0.5154, 0.2259], ["C", "2a", 0.0845, 0.0529, 0.3215], ["C", "2a", 0.0921, 0.0945, 0.7558], ["C", "2a", 0.3553, 0.7929, 0.0252], ["C", "2a", 0.4564, 0.3154, 0.5258], ["C", "2a", 0.4771, 0.374, 0.9088], ["O", "2a", 0.1831, 0.8411, 0.9855], ["O", "2a", 0.219, 0.8465, 0.5937], ["O", "2a", 0.2973, 0.3391, 0.8841], ["O", "2a", 0.388, 0.6892, 0.0162], ["O", "2a", 0.4203, 0.674, 0.659], ["O", "2a", 0.4609, 0.3601, 0.2522], ["N", "2a", 0.0752, 0.9534, 0.2208], ["N", "2a", 0.1002, 0.5084, 0.0673], ["N", "2a", 0.1654, 0.156, 0.1105], ["N", "2a", 0.2668, 0.0534, 0.8565], ["N", "2a", 0.4486, 0.9756, 0.116], ["H", "2a", 0.0142, 0.5432, 0.6072], ["H", "2a", 0.0562, 0.4277, 0.797], ["H", "2a", 0.0576, 0.1743, 0.7796], ["H", "2a", 0.0585, 0.4385, 0.2652], ["H", "2a", 0.0595, 0.2282, 0.2889], ["H", "2a", 0.1109, 0.6569, 0.8102], ["H", "2a", 0.114, 0.2045, 0.0372], ["H", "2a", 0.1252, 0.0923, 0.6545], ["H", "2a", 0.1538, 0.8946, 0.2623], ["H", "2a", 0.1665, 0.5721, 0.0379], ["H", "2a", 0.1733, 0.4445, 0.0476], ["H", "2a", 0.2104, 0.5463, 0.2781], ["H", "2a", 0.2219, 0.0599, 0.3746], ["H", "2a", 0.2939, 0.1802, 0.1443], ["H", "2a", 0.3305, 0.9944, 0.814], ["H", "2a", 0.3587, 0.1119, 0.8757], ["H", "2a", 0.473, 0.5273, 0.8437], ["S", "2a", 0.4146, 0.7963, 0.6368], ["F", "2a", 0.2707, 0.2711, 0.511], ["F", "2a", 0.4372, 0.7641, 0.3609], ["F", "2a", 0.4408, 0.4258, 0.5583]]}}, "values": {"formation_energy_eV_per_atom": -0.684, "energy_above_hull_meV_per_atom": 179, "cohesive_energy_eV_per_atom": 4.32, "band_gap_eV": 3.2, "gap_is_direct": false, "least_direct_gap_eV": 3.21, "density_g_per_cm3": 2.01, "volume_Å3_per_atom": 8.59, "magnetic_order": "none", "covalent_groups_of_non_metals_per_formula_unit": {"C2H8N2": 2, "C2HNO3": 1, "CF3O3S": 1}, "dimensions_of_bonding": 0, "is_polar": true, "nearest_neighbours_Å": {"N–H": 1.02, "C–H": 1.09, "C–O": 1.24, "C–F": 1.34, "O–S": 1.45, "Co–N": 1.89}, "neighbours": {"Co": "5 N at 1.89 to 1.96 Å and 1 O at 1.91 Å [CoN₅O octahedron, angles 84 to 94°]", "C1, C2, C3 and C4": "2 H at 1.09 Å (107 to 109° apart), 1 N at 1.48 Å and 1 C at 1.51 Å (N–C–C 107°)", "C5": "2 O at 1.24 and 1.28 Å (124° apart) and 1 C at 1.53 Å", "C6": "3 F (2 at 1.34 and 1 at 1.35 Å) and 1 S at 1.84 Å", "C7": "1 O at 1.26 Å, 1 N at 1.31 Å (O–C–N 129°) and 1 C at 1.53 Å", "O1": "1 C at 1.28 Å and 1 Co at 1.91 Å (C–O–Co 114°)", "O2, O5 and O6": "1 S at 1.45 to 1.46 Å", "O3 and O4": "1 C at 1.24 to 1.26 Å", "N1, N2, N3 and N4": "2 H at 1.02 to 1.03 Å (105 to 108° apart), 1 C at 1.48 Å and 1 Co at 1.93 to 1.96 Å (C–N–Co 108 to 110°)", "N5": "1 H at 1.02 Å, 1 C at 1.31 Å and 1 Co at 1.89 Å (C–N–Co 116°)", "H1, H3, H4, H5, H6, H8, H12 and H13": "1 C at 1.09 Å", "H2, H10 and H16": "1 N at 1.03 Å, facing 1 O at 1.83 to 1.93 Å (N–H···O 155 to 168°)", "H7, H14 and H17": "1 N at 1.02 Å, facing 1 O at 2.27 to 2.34 Å (N–H···O 134 to 148°)", "H9": "1 N at 1.02 Å, facing 1 F at 2.39 Å (N–H···F 165°)", "H11 and H15": "1 N at 1.02 Å, facing 1 O at 2.07 to 2.09 Å (N–H···O 146 to 167°)", "S": "3 O (2 at 1.45 and 1 at 1.46 Å) and 1 C at 1.84 Å", "F1, F2 and F3": "1 C at 1.34 to 1.35 Å"}, "lowest_mixture_of_other_formulas": [{"formula": "NH4HCO3", "space_group": "Pccn", "share_of_atoms": 0.297, "formation_energy_eV_per_atom": -0.965, "structure_is_from": "the Materials Project"}, {"formula": "NH4F", "space_group": "P-43m", "share_of_atoms": 0.188, "formation_energy_eV_per_atom": -0.962, "structure_is_from": "our own calculations"}, {"formula": "NH4HF2", "space_group": "Pmna", "share_of_atoms": 0.175, "formation_energy_eV_per_atom": -1.183, "structure_is_from": "the Materials Project"}, {"formula": "C3H3O3N3", "space_group": "C2/c", "share_of_atoms": 0.169, "formation_energy_eV_per_atom": -0.711, "structure_is_from": "the Materials Project"}, {"formula": "C", "share_of_atoms": 0.097}, {"formula": "Co3S4", "space_group": "Fd-3m", "share_of_atoms": 0.044, "formation_energy_eV_per_atom": -0.559, "structure_is_from": "the Materials Project"}, {"formula": "CoCO3", "space_group": "R-3c", "share_of_atoms": 0.031, "formation_energy_eV_per_atom": -1.426, "structure_is_from": "the Materials Project"}], "energy_above_that_mixture_meV_per_atom": 179}, "measured": ["Measured at 122 K: a = 6.640 Å, b = 11.666 Å, c = 9.285 Å and β = 96.52° (Acta Crystallographica C, 2009; COD 2017109). The relaxed volume is 3.9% smaller. In the measured cell, the relaxed fractional coordinates put every atom but H within 0.09 Å of its measured place, and every H within 0.20 Å. A measured place of H is often rough, above all where it was found with X-rays, which hardly see H and put it too near the atom that it is bonded to."], "notes_on_the_results": {"notes": ["DFT reaches this structure both by itself and after a learned potential has taken the relaxation's first steps. No distortion of lower symmetry was looked for, except any that an order of spins or orbitals brings, so the crystal may be unstable against one.", "The strongest bonds, judged by their lengths, form separate CoC₆O₃N₅H₁₇ and CF₃SO₃ groups, and the shortest contact between those is O–H at 1.83 Å. That joins two of one kind of part, and not parts of different kinds. Between atoms other than H it is C–F at 2.83 Å.", "The formation energy is relative to ferromagnetic fcc Co (lower in r²SCAN+rVV10 than its usual form), graphite, O₂ molecules, N₂ molecules, H₂ molecules, orthorhombic S₈ and F₂ molecules.", "The NH₄F in the mixture lies 11 meV per atom below a measured form, which is in space group P6_3mc (COD 2107259).", "No moments survive from a start with parallel spins.", "The band gap is indirect, from a point near k = (0.25, 0, 0.41) to the zone-boundary point k = (0.5, 0, 0). The least direct gap lies at the zone-boundary point k = (0.5, 0, 0). Here k is in the reciprocal axes of the conventional cell."]}, "run_times": {"relaxation_and_ground_state": ["The learned potential PET-OMat, first guess at the structure, which DFT may not use (80 atoms): 48 s on 4 vCPUs (AMD EPYC).", "r²SCAN+rVV10 single point, 4 runs (80 atoms, 12 k-points, spin-polarised): 30 to 55 s each on 16 vCPUs (Intel Xeon), summing to 2.9 min.", "r²SCAN+rVV10 relaxation, 5 runs (80 atoms): from 18 s (20 k-points, 2 steps) to 1.9 min (12 k-points, 13 steps) on 16 vCPUs (Intel Xeon), summing to 4.8 min.", "r²SCAN+rVV10 single point with band energies, 2 runs (80 atoms, 20 k-points): 71 s (bands at 27 k-points) and 1.9 min (bands at 65 k-points) on 16 vCPUs (Intel Xeon).", "Together these used 2.9 vCPU-hours."]}}